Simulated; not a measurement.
{"material": "amorphous Si₀.₉Be₀.₁O₁.₉ on GaN", "family": "amorphous insulators on GaN and silicon carbide", "design": {"channel": "GaN", "host": "Si", "guest": "Be", "share": 0.1, "nitrogen": 0}, "what": "one periodic stack of amorphous Si₀.₉Be₀.₁O₁.₉ and GaN(0001), with two interfaces", "formula": "Be4Ga120H18N120O89Si38", "method": "Quenched from the melt with the learned potential PET-MAD, and partly relaxed in r²SCAN with the channel's inner planes held. The barriers use this stack's line-up, HSE06 edges for the channel, and dielectric-dependent PBE0 edges for the vibrating glass. The channel is two mirrored halves, whose backs are capped with hydrogen and face each other across a gap.", "check_against_measurements": {"summary": "Barriers for holes were compared with 18 photoemission values from three groups, mostly of simple oxides on GaN. A change of insulator within one group's values was 0.63 eV off, against 1.03 eV for predicting no change, but among the metal oxides alone it was hardly better than predicting no change. Barriers for electrons failed the same check (1.6 eV off, no better than no change), and oxynitrides, the interface's own dipole and the other properties are unchecked.", "properties": {"barrier for holes": {"bar": "missed, with an error in a change of 0.63 eV, where 0.5 was allowed and predicting no change gives 1.03", "least_change_taken_as_resolved": "0.65 eV"}}, "failed": {"barrier for electrons": "an error in a change of 1.63 eV, against a bar of 0.50 and 1.60 for predicting no change"}}, "caveats": ["The hybrid's gaps of these glasses can miss those of real films by about 2 eV either way. Silica's is 9.9 eV against a measured 8.9 (Afanas'ev and Stesmans, 2000), and MgO's barriers on GaN are 2.3 eV for holes and 0.1 for electrons, against a measured 1.2 and 2.8 (Supardan and colleagues, 2019)."], "caution": "Some of these results are doubtful; see the notes after them.", "against_photoemission": "This very pair wasn't compared. In the check's SiO₂ on GaN, the barrier for holes is within 0.1 eV of the median of 2 series of measurements (whose values span 1.2 eV). This design may miss by another amount.", "quench_ps": 13.8, "barriers_ev": {"electrons": 2.879, "holes": 3.478}, "r2scan_gap_at_one_k_point_ev": 1.277, "largest_force_left_ev_angstrom": 0.085, "structure_from_learned_potential": {"lattice_angstrom": [[9.567, 5.524, 0.0], [-9.567, 5.524, 0.0], [0.0, 0.0, 47.36]], "sites_fractional": [["Ga", 0.9998, 0.4988, 0.5916], ["Ga", 0.1762, 0.8259, 0.5933], ["Ga", 0.0058, 0.0079, 0.595], ["Ga", 0.1724, 0.339, 0.5902], ["Ga", 0.3318, 0.6758, 0.5937], ["Ga", 0.3328, 0.163, 0.5902], ["Ga", 0.5021, 0.4962, 0.5972], ["Ga", 0.6554, 0.8236, 0.5937], ["Ga", 0.5087, 0.001, 0.5916], ["Ga", 0.6691, 0.34, 0.5849], ["Ga", 0.8297, 0.6607, 0.5922], ["Ga", 0.8353, 0.1671, 0.5894], ["N", 0.1646, 0.6615, 0.5772], ["N", 0.3372, 0.9947, 0.5792], ["N", 0.169, 0.1687, 0.5776], ["N", 0.3418, 0.5099, 0.5812], ["N", 0.4977, 0.8313, 0.5778], ["N", 0.4993, 0.333, 0.5777], ["N", 0.6646, 0.6615, 0.5796], ["N", 0.8296, 0.9929, 0.5803], ["N", 0.6703, 0.1727, 0.5774], ["N", 0.8372, 0.5008, 0.5761], ["N", 0.0058, 0.835, 0.5828], ["N", 0.0008, 0.3343, 0.5774], ["Ga", 0.167, 0.6662, 0.537], ["Ga", 0.3338, 0.9986, 0.5377], ["Ga", 0.1661, 0.1666, 0.5372], ["Ga", 0.3361, 0.5029, 0.5388], ["Ga", 0.4996, 0.8321, 0.5374], ["Ga", 0.4986, 0.3342, 0.5367], ["Ga", 0.6654, 0.6652, 0.5385], ["Ga", 0.8325, 0.9974, 0.5383], ["Ga", 0.6669, 0.1664, 0.5362], ["Ga", 0.8354, 0.5014, 0.5359], ["Ga", 0.0012, 0.8341, 0.539], ["Ga", 0.0004, 0.3343, 0.5369], ["N", 0.0, 0.5, 0.5241], ["N", 0.1667, 0.8333, 0.5241], ["N", 0.0, 0.0, 0.5241], ["N", 0.1667, 0.3333, 0.5241], ["N", 0.3333, 0.6667, 0.5241], ["N", 0.3333, 0.1667, 0.5241], ["N", 0.5, 0.5, 0.5241], ["N", 0.6667, 0.8333, 0.5241], ["N", 0.5, 0.0, 0.5241], ["N", 0.6667, 0.3333, 0.5241], ["N", 0.8333, 0.6667, 0.5241], ["N", 0.8333, 0.1667, 0.5241], ["Ga", 0.0, 0.5, 0.4828], ["Ga", 0.1667, 0.8333, 0.4828], ["Ga", 0.0, 0.0, 0.4828], ["Ga", 0.1667, 0.3333, 0.4828], ["Ga", 0.3333, 0.6667, 0.4828], ["Ga", 0.3333, 0.1667, 0.4828], ["Ga", 0.5, 0.5, 0.4828], ["Ga", 0.6667, 0.8333, 0.4828], ["Ga", 0.5, 0.0, 0.4828], ["Ga", 0.6667, 0.3333, 0.4828], ["Ga", 0.8333, 0.6667, 0.4828], ["Ga", 0.8333, 0.1667, 0.4828], ["N", 0.1667, 0.6667, 0.4692], ["N", 0.3333, 1.0, 0.4692], ["N", 0.1667, 0.1667, 0.4692], ["N", 0.3333, 0.5, 0.4692], ["N", 0.5, 0.8333, 0.4692], ["N", 0.5, 0.3333, 0.4692], ["N", 0.6667, 0.6667, 0.4692], ["N", 0.8333, 1.0, 0.4692], ["N", 0.6667, 0.1667, 0.4692], ["N", 0.8333, 0.5, 0.4692], ["N", 0.0, 0.8333, 0.4692], ["N", 1.0, 0.3333, 0.4692], ["Ga", 0.1667, 0.6667, 0.4279], ["Ga", 0.3333, 1.0, 0.4279], ["Ga", 0.1667, 0.1667, 0.4279], ["Ga", 0.3333, 0.5, 0.4279], ["Ga", 0.5, 0.8333, 0.4279], ["Ga", 0.5, 0.3333, 0.4279], ["Ga", 0.6667, 0.6667, 0.4279], ["Ga", 0.8333, 1.0, 0.4279], ["Ga", 0.6667, 0.1667, 0.4279], ["Ga", 0.8333, 0.5, 0.4279], ["Ga", 0.0, 0.8333, 0.4279], ["Ga", 1.0, 0.3333, 0.4279], ["N", 0.0, 0.5, 0.4144], ["N", 0.1667, 0.8333, 0.4144], ["N", 0.0, 0.0, 0.4144], ["N", 0.1667, 0.3333, 0.4144], ["N", 0.3333, 0.6667, 0.4144], ["N", 0.3333, 0.1667, 0.4144], ["N", 0.5, 0.5, 0.4144], ["N", 0.6667, 0.8333, 0.4144], ["N", 0.5, 0.0, 0.4144], ["N", 0.6667, 0.3333, 0.4144], ["N", 0.8333, 0.6667, 0.4144], ["N", 0.8333, 0.1667, 0.4144], ["Ga", 0.0, 0.5, 0.3731], ["Ga", 0.1667, 0.8333, 0.3731], ["Ga", 0.0, 0.0, 0.3731], ["Ga", 0.1667, 0.3333, 0.3731], ["Ga", 0.3333, 0.6667, 0.3731], ["Ga", 0.3333, 0.1667, 0.3731], ["Ga", 0.5, 0.5, 0.3731], ["Ga", 0.6667, 0.8333, 0.3731], ["Ga", 0.5, 0.0, 0.3731], ["Ga", 0.6667, 0.3333, 0.3731], ["Ga", 0.8333, 0.6667, 0.3731], ["Ga", 0.8333, 0.1667, 0.3731], ["N", 0.1667, 0.6667, 0.3596], ["N", 0.3333, 1.0, 0.3596], ["N", 0.1667, 0.1667, 0.3596], ["N", 0.3333, 0.5, 0.3596], ["N", 0.5, 0.8333, 0.3596], ["N", 0.5, 0.3333, 0.3596], ["N", 0.6667, 0.6667, 0.3596], ["N", 0.8333, 1.0, 0.3596], ["N", 0.6667, 0.1667, 0.3596], ["N", 0.8333, 0.5, 0.3596], ["N", 0.0, 0.8333, 0.3596], ["N", 1.0, 0.3333, 0.3596], ["H", 0.3333, 1.0, 0.338], ["H", 0.1667, 0.1667, 0.338], ["H", 0.3333, 0.5, 0.338], ["H", 0.5, 0.8333, 0.338], ["H", 0.6667, 0.6667, 0.338], ["H", 0.6667, 0.1667, 0.338], ["H", 0.8333, 0.5, 0.338], ["H", 0.0, 0.8333, 0.338], ["H", 1.0, 0.3333, 0.338], ["Ga", 0.9962, 0.5013, 0.999], ["Ga", 0.1749, 0.8408, 0.9971], ["Ga", 0.9895, 0.0061, 0.9968], ["Ga", 0.1716, 0.343, 0.9994], ["Ga", 0.3227, 0.6498, 0.0007], ["Ga", 0.3267, 0.1712, 0.001], ["Ga", 0.5067, 0.5009, 0.0078], ["Ga", 0.6641, 0.8308, 0.9972], ["Ga", 0.5012, 0.0007, 0.9996], ["Ga", 0.6637, 0.3319, 0.9986], ["Ga", 0.8315, 0.6636, 0.9983], ["Ga", 0.8324, 0.171, 0.9984], ["N", 0.1663, 0.6703, 0.0128], ["N", 0.3366, 0.0077, 0.0132], ["N", 0.1551, 0.1671, 0.0139], ["N", 0.3392, 0.4972, 0.0161], ["N", 0.4919, 0.8227, 0.0116], ["N", 0.4989, 0.3313, 0.0148], ["N", 0.6701, 0.6698, 0.0147], ["N", 0.8232, 0.999, 0.0131], ["N", 0.6674, 0.1698, 0.0137], ["N", 0.8303, 0.4983, 0.0131], ["N", 0.0016, 0.8384, 0.0097], ["N", 0.0021, 0.3378, 0.0132], ["Ga", 0.1663, 0.6676, 0.0541], ["Ga", 0.334, 0.0007, 0.0543], ["Ga", 0.1639, 0.1664, 0.0545], ["Ga", 0.3326, 0.4993, 0.0566], ["Ga", 0.4997, 0.8317, 0.0536], ["Ga", 0.5003, 0.3313, 0.0558], ["Ga", 0.6692, 0.6694, 0.0555], ["Ga", 0.8322, 0.0002, 0.0539], ["Ga", 0.6676, 0.1675, 0.0543], ["Ga", 0.8328, 0.4995, 0.0541], ["Ga", 0.0008, 0.835, 0.0528], ["Ga", 0.9999, 0.3336, 0.0541], ["N", 0.0, 0.5, 0.0684], ["N", 0.1667, 0.8333, 0.0684], ["N", 0.0, 0.0, 0.0684], ["N", 0.1667, 0.3333, 0.0684], ["N", 0.3333, 0.6667, 0.0684], ["N", 0.3333, 0.1667, 0.0684], ["N", 0.5, 0.5, 0.0684], ["N", 0.6667, 0.8333, 0.0684], ["N", 0.5, 0.0, 0.0684], ["N", 0.6667, 0.3333, 0.0684], ["N", 0.8333, 0.6667, 0.0684], ["N", 0.8333, 0.1667, 0.0684], ["Ga", 0.0, 0.5, 0.1097], ["Ga", 0.1667, 0.8333, 0.1097], ["Ga", 0.0, 0.0, 0.1097], ["Ga", 0.1667, 0.3333, 0.1097], ["Ga", 0.3333, 0.6667, 0.1097], ["Ga", 0.3333, 0.1667, 0.1097], ["Ga", 0.5, 0.5, 0.1097], ["Ga", 0.6667, 0.8333, 0.1097], ["Ga", 0.5, 0.0, 0.1097], ["Ga", 0.6667, 0.3333, 0.1097], ["Ga", 0.8333, 0.6667, 0.1097], ["Ga", 0.8333, 0.1667, 0.1097], ["N", 0.1667, 0.6667, 0.1232], ["N", 0.3333, 1.0, 0.1232], ["N", 0.1667, 0.1667, 0.1232], ["N", 0.3333, 0.5, 0.1232], ["N", 0.5, 0.8333, 0.1232], ["N", 0.5, 0.3333, 0.1232], ["N", 0.6667, 0.6667, 0.1232], ["N", 0.8333, 1.0, 0.1232], ["N", 0.6667, 0.1667, 0.1232], ["N", 0.8333, 0.5, 0.1232], ["N", 0.0, 0.8333, 0.1232], ["N", 1.0, 0.3333, 0.1232], ["Ga", 0.1667, 0.6667, 0.1645], ["Ga", 0.3333, 1.0, 0.1645], ["Ga", 0.1667, 0.1667, 0.1645], ["Ga", 0.3333, 0.5, 0.1645], ["Ga", 0.5, 0.8333, 0.1645], ["Ga", 0.5, 0.3333, 0.1645], ["Ga", 0.6667, 0.6667, 0.1645], ["Ga", 0.8333, 1.0, 0.1645], ["Ga", 0.6667, 0.1667, 0.1645], ["Ga", 0.8333, 0.5, 0.1645], ["Ga", 0.0, 0.8333, 0.1645], ["Ga", 1.0, 0.3333, 0.1645], ["N", 0.0, 0.5, 0.178], ["N", 0.1667, 0.8333, 0.178], ["N", 0.0, 0.0, 0.178], ["N", 0.1667, 0.3333, 0.178], ["N", 0.3333, 0.6667, 0.178], ["N", 0.3333, 0.1667, 0.178], ["N", 0.5, 0.5, 0.178], ["N", 0.6667, 0.8333, 0.178], ["N", 0.5, 0.0, 0.178], ["N", 0.6667, 0.3333, 0.178], ["N", 0.8333, 0.6667, 0.178], ["N", 0.8333, 0.1667, 0.178], ["Ga", 0.0, 0.5, 0.2194], ["Ga", 0.1667, 0.8333, 0.2194], ["Ga", 0.0, 0.0, 0.2194], ["Ga", 0.1667, 0.3333, 0.2194], ["Ga", 0.3333, 0.6667, 0.2194], ["Ga", 0.3333, 0.1667, 0.2194], ["Ga", 0.5, 0.5, 0.2194], ["Ga", 0.6667, 0.8333, 0.2194], ["Ga", 0.5, 0.0, 0.2194], ["Ga", 0.6667, 0.3333, 0.2194], ["Ga", 0.8333, 0.6667, 0.2194], ["Ga", 0.8333, 0.1667, 0.2194], ["N", 0.1667, 0.6667, 0.2329], ["N", 0.3333, 1.0, 0.2329], ["N", 0.1667, 0.1667, 0.2329], ["N", 0.3333, 0.5, 0.2329], ["N", 0.5, 0.8333, 0.2329], ["N", 0.5, 0.3333, 0.2329], ["N", 0.6667, 0.6667, 0.2329], ["N", 0.8333, 1.0, 0.2329], ["N", 0.6667, 0.1667, 0.2329], ["N", 0.8333, 0.5, 0.2329], ["N", 0.0, 0.8333, 0.2329], ["N", 1.0, 0.3333, 0.2329], ["H", 0.3333, 1.0, 0.2544], ["H", 0.1667, 0.1667, 0.2544], ["H", 0.3333, 0.5, 0.2544], ["H", 0.5, 0.8333, 0.2544], ["H", 0.6667, 0.6667, 0.2544], ["H", 0.6667, 0.1667, 0.2544], ["H", 0.8333, 0.5, 0.2544], ["H", 0.0, 0.8333, 0.2544], ["H", 1.0, 0.3333, 0.2544], ["O", 0.1757, 0.0055, 0.6833], ["O", 0.5155, 0.8608, 0.8376], ["O", 0.7076, 0.5327, 0.7125], ["O", 0.4923, 0.4785, 0.8721], ["Si", 0.273, 0.8399, 0.9308], ["O", 0.887, 0.5372, 0.6771], ["O", 0.4321, 0.9255, 0.9176], ["O", 0.0178, 0.4659, 0.7713], ["O", 0.7415, 0.2526, 0.8088], ["O", 0.9959, 0.3129, 0.8325], ["O", 0.5647, 0.0009, 0.9649], ["Si", 0.2396, 0.1586, 0.6978], ["Si", 0.0793, 0.7681, 0.8207], ["O", 0.5282, 0.4505, 0.7946], ["Si", 0.5302, 0.1003, 0.6797], ["O", 0.3749, 0.7092, 0.7308], ["Be", 0.7212, 0.2923, 0.7765], ["Si", 0.4225, 0.68, 0.7001], ["O", 0.0151, 0.8716, 0.824], ["Si", 0.5815, 0.2748, 0.9299], ["O", 0.5494, 0.7197, 0.7692], ["Si", 0.6413, 0.6299, 0.7043], ["O", 0.3303, 0.0195, 0.7601], ["O", 0.7795, 0.4647, 0.7745], ["Si", 0.1258, 0.3104, 0.908], ["O", 0.1524, 0.3542, 0.6277], ["O", 0.2818, 0.3596, 0.8295], ["O", 0.0027, 0.7794, 0.6466], ["O", 0.7764, 0.5965, 0.8747], ["O", 0.0129, 0.2427, 0.6744], ["O", 0.8733, 0.1395, 0.7213], ["O", 0.1724, 0.7695, 0.6787], ["O", 0.7709, 0.9564, 0.6551], ["O", 0.7944, 0.897, 0.8469], ["O", 0.9529, 0.0323, 0.9599], ["O", 0.2274, 0.4977, 0.9701], ["O", 0.8164, 0.9542, 0.761], ["Si", 0.6279, 0.5278, 0.8926], ["Si", 0.8427, 0.5447, 0.8511], ["O", 0.1513, 0.8302, 0.909], ["O", 0.0499, 0.1105, 0.839], ["Si", 0.077, 0.8418, 0.6775], ["O", 0.491, 0.0243, 0.8018], ["O", 0.955, 0.5923, 0.7342], ["Be", 0.3943, 0.3381, 0.8096], ["O", 0.3649, 0.1996, 0.7204], ["O", 0.2513, 0.843, 0.8242], ["O", 0.0018, 0.5424, 0.6286], ["O", 0.4707, 0.5619, 0.7046], ["Si", 0.963, 0.9452, 0.8478], ["Si", 0.2795, 0.1908, 0.9348], ["O", 0.413, 0.1836, 0.9243], ["O", 0.7815, 0.6225, 0.9618], ["O", 0.269, 0.5002, 0.7669], ["O", 0.9801, 0.1689, 0.9122], ["Si", 0.7521, 0.7225, 0.9416], ["Si", 0.3869, 0.668, 0.7639], ["Si", 0.8761, 0.6054, 0.7067], ["Si", 0.1154, 0.2749, 0.8414], ["Si", 0.4419, 0.1324, 0.7373], ["Be", 0.3476, 0.4127, 0.862], ["Si", 0.829, 0.2679, 0.8383], ["O", 0.6891, 0.1389, 0.6727], ["O", 0.7202, 0.9966, 0.8047], ["O", 0.2441, 0.8895, 0.961], ["Be", 0.6773, 0.0973, 0.7948], ["O", 0.3004, 0.2686, 0.6721], ["O", 0.7602, 0.6905, 0.7772], ["O", 0.4808, 0.4153, 0.6322], ["O", 0.332, 0.1378, 0.6276], ["Si", 0.7288, 0.0728, 0.6468], ["O", 0.8715, 0.1933, 0.6297], ["O", 0.3566, 0.7524, 0.7884], ["O", 0.0323, 0.6976, 0.7887], ["O", 0.579, 0.7398, 0.6287], ["O", 0.1775, 0.3409, 0.8734], ["Si", 0.0254, 0.2373, 0.7078], ["Si", 0.4204, 0.1117, 0.7877], ["Si", 0.3032, 0.7867, 0.6605], ["O", 0.7402, 0.159, 0.7638], ["O", 0.6414, 0.6403, 0.9158], ["Si", 0.6945, 0.9613, 0.8374], ["O", 0.0159, 0.922, 0.8774], ["Si", 0.0313, 0.2161, 0.6418], ["O", 0.9012, 0.8188, 0.925], ["O", 0.0088, 0.6479, 0.8446], ["O", 0.5603, 0.8112, 0.6856], ["O", 0.4223, 0.9484, 0.6667], ["Si", 0.4103, 0.2689, 0.6488], ["O", 0.5125, 0.227, 0.6671], ["O", 0.6977, 0.6899, 0.6726], ["O", 0.8668, 0.2093, 0.9606], ["O", 0.6318, 0.4, 0.9075], ["O", 0.0986, 0.3902, 0.7233], ["O", 0.6147, 0.3192, 0.9621], ["Si", 0.1051, 0.3979, 0.7579], ["O", 0.6098, 0.0131, 0.6233], ["Si", 0.6495, 0.7946, 0.6596], ["O", 0.2643, 0.3162, 0.9199], ["Si", 0.7116, 0.7865, 0.7597], ["O", 0.6815, 0.793, 0.9604], ["Si", 0.8579, 0.1155, 0.7554], ["O", 0.7089, 0.7571, 0.7264], ["O", 0.0091, 0.5291, 0.9608], ["Si", 0.6933, 0.5388, 0.793], ["O", 0.3624, 0.1853, 0.807], ["O", 0.2939, 0.232, 0.9675], ["O", 0.3155, 0.6567, 0.6743], ["O", 0.1192, 0.1665, 0.7147], ["O", 0.0149, 0.2329, 0.7682], ["Si", 0.1413, 0.5343, 0.9459], ["Si", 0.4022, 0.8599, 0.815], ["O", 0.7799, 0.5719, 0.6267], ["Si", 0.0508, 0.8998, 0.91], ["O", 0.7236, 0.9993, 0.9247], ["Si", 0.5893, 0.0209, 0.9316], ["O", 0.1464, 0.0506, 0.9239], ["O", 0.6428, 0.1774, 0.9196], ["O", 0.7484, 0.1136, 0.8532], ["O", 0.5491, 0.2246, 0.7649], ["O", 0.5186, 0.0892, 0.7142], ["O", 0.9555, 0.7738, 0.7012], ["O", 0.29, 0.7732, 0.6255], ["O", 0.7639, 0.5515, 0.8228], ["O", 0.1066, 0.437, 0.918], ["Si", 0.9149, 0.6017, 0.6452], ["O", 0.8251, 0.3908, 0.8558], ["Si", 0.9527, 0.5661, 0.7677], ["Si", 0.877, 0.0961, 0.9404], ["O", 0.254, 0.6859, 0.9343], ["O", 0.0287, 0.0768, 0.6312]]}, "structure_after_r2scan": {"lattice_angstrom": [[9.567, 5.524, 0.0], [-9.567, 5.524, 0.0], [0.0, 0.0, 47.36]], "sites_fractional": [["Ga", 0.0025, 0.5027, 0.5917], ["Ga", 0.1783, 0.8289, 0.5932], ["Ga", 0.0079, 0.0096, 0.595], ["Ga", 0.1743, 0.3407, 0.5909], ["Ga", 0.3342, 0.6785, 0.594], ["Ga", 0.3343, 0.1648, 0.5907], ["Ga", 0.5033, 0.4968, 0.597], ["Ga", 0.6596, 0.8261, 0.5943], ["Ga", 0.5116, 0.0024, 0.5924], ["Ga", 0.67, 0.3398, 0.5847], ["Ga", 0.8319, 0.6632, 0.5927], ["Ga", 0.8378, 0.1695, 0.5898], ["N", 0.1679, 0.6649, 0.5772], ["N", 0.3403, 0.9978, 0.5796], ["N", 0.1707, 0.1706, 0.5778], ["N", 0.3433, 0.5114, 0.5814], ["N", 0.5016, 0.8338, 0.5784], ["N", 0.5004, 0.334, 0.5778], ["N", 0.666, 0.6629, 0.5799], ["N", 0.8321, 0.9956, 0.5805], ["N", 0.6727, 0.1737, 0.5774], ["N", 0.838, 0.5025, 0.5766], ["N", 0.0077, 0.837, 0.5827], ["N", 0.0035, 0.3374, 0.5779], ["Ga", 0.1674, 0.6665, 0.537], ["Ga", 0.3342, 0.9991, 0.5379], ["Ga", 0.1663, 0.167, 0.5373], ["Ga", 0.336, 0.5031, 0.5389], ["Ga", 0.5, 0.8325, 0.5377], ["Ga", 0.4985, 0.3342, 0.5368], ["Ga", 0.6656, 0.6655, 0.5386], ["Ga", 0.8327, 0.9977, 0.5384], ["Ga", 0.6671, 0.1663, 0.5362], ["Ga", 0.8357, 0.5018, 0.5361], ["Ga", 0.0014, 0.8345, 0.5391], ["Ga", 0.0009, 0.3347, 0.5371], ["N", 0.0, 0.5, 0.5241], ["N", 0.1667, 0.8333, 0.5241], ["N", 0.0, 0.0, 0.5241], ["N", 0.1667, 0.3333, 0.5241], ["N", 0.3333, 0.6667, 0.5241], ["N", 0.3333, 0.1667, 0.5241], ["N", 0.5, 0.5, 0.5241], ["N", 0.6667, 0.8333, 0.5241], ["N", 0.5, 0.0, 0.5241], ["N", 0.6667, 0.3333, 0.5241], ["N", 0.8333, 0.6667, 0.5241], ["N", 0.8333, 0.1667, 0.5241], ["Ga", 0.0, 0.5, 0.4828], ["Ga", 0.1667, 0.8333, 0.4828], ["Ga", 0.0, 0.0, 0.4828], ["Ga", 0.1667, 0.3333, 0.4828], ["Ga", 0.3333, 0.6667, 0.4828], ["Ga", 0.3333, 0.1667, 0.4828], ["Ga", 0.5, 0.5, 0.4828], ["Ga", 0.6667, 0.8333, 0.4828], ["Ga", 0.5, 0.0, 0.4828], ["Ga", 0.6667, 0.3333, 0.4828], ["Ga", 0.8333, 0.6667, 0.4828], ["Ga", 0.8333, 0.1667, 0.4828], ["N", 0.1667, 0.6667, 0.4692], ["N", 0.3333, 1.0, 0.4692], ["N", 0.1667, 0.1667, 0.4692], ["N", 0.3333, 0.5, 0.4692], ["N", 0.5, 0.8333, 0.4692], ["N", 0.5, 0.3333, 0.4692], ["N", 0.6667, 0.6667, 0.4692], ["N", 0.8333, 1.0, 0.4692], ["N", 0.6667, 0.1667, 0.4692], ["N", 0.8333, 0.5, 0.4692], ["N", 0.0, 0.8333, 0.4692], ["N", 1.0, 0.3333, 0.4692], ["Ga", 0.1667, 0.6667, 0.4279], ["Ga", 0.3333, 1.0, 0.4279], ["Ga", 0.1667, 0.1667, 0.4279], ["Ga", 0.3333, 0.5, 0.4279], ["Ga", 0.5, 0.8333, 0.4279], ["Ga", 0.5, 0.3333, 0.4279], ["Ga", 0.6667, 0.6667, 0.4279], ["Ga", 0.8333, 1.0, 0.4279], ["Ga", 0.6667, 0.1667, 0.4279], ["Ga", 0.8333, 0.5, 0.4279], ["Ga", 0.0, 0.8333, 0.4279], ["Ga", 1.0, 0.3333, 0.4279], ["N", 0.0, 0.5, 0.4144], ["N", 0.1667, 0.8333, 0.4144], ["N", 0.0, 0.0, 0.4144], ["N", 0.1667, 0.3333, 0.4144], ["N", 0.3333, 0.6667, 0.4144], ["N", 0.3333, 0.1667, 0.4144], ["N", 0.5, 0.5, 0.4144], ["N", 0.6667, 0.8333, 0.4144], ["N", 0.5, 0.0, 0.4144], ["N", 0.6667, 0.3333, 0.4144], ["N", 0.8333, 0.6667, 0.4144], ["N", 0.8333, 0.1667, 0.4144], ["Ga", 0.0, 0.5, 0.3731], ["Ga", 0.1667, 0.8333, 0.3731], ["Ga", 0.0, 0.0, 0.3731], ["Ga", 0.1667, 0.3333, 0.3731], ["Ga", 0.3333, 0.6667, 0.3731], ["Ga", 0.3333, 0.1667, 0.3731], ["Ga", 0.5, 0.5, 0.3731], ["Ga", 0.6667, 0.8333, 0.3731], ["Ga", 0.5, 0.0, 0.3731], ["Ga", 0.6667, 0.3333, 0.3731], ["Ga", 0.8333, 0.6667, 0.3731], ["Ga", 0.8333, 0.1667, 0.3731], ["N", 0.1667, 0.6667, 0.3596], ["N", 0.3333, 1.0, 0.3596], ["N", 0.1667, 0.1667, 0.3596], ["N", 0.3333, 0.5, 0.3596], ["N", 0.5, 0.8333, 0.3596], ["N", 0.5, 0.3333, 0.3596], ["N", 0.6667, 0.6667, 0.3596], ["N", 0.8333, 1.0, 0.3596], ["N", 0.6667, 0.1667, 0.3596], ["N", 0.8333, 0.5, 0.3596], ["N", 0.0, 0.8333, 0.3596], ["N", 1.0, 0.3333, 0.3596], ["H", 0.3333, 1.0, 0.338], ["H", 0.1667, 0.1667, 0.338], ["H", 0.3333, 0.5, 0.338], ["H", 0.5, 0.8333, 0.338], ["H", 0.6667, 0.6667, 0.338], ["H", 0.6667, 0.1667, 0.338], ["H", 0.8333, 0.5, 0.338], ["H", 0.0, 0.8333, 0.338], ["H", 1.0, 0.3333, 0.338], ["Ga", 0.9941, 0.4986, 0.9995], ["Ga", 0.1743, 0.8389, 0.9973], ["Ga", 0.9931, 0.0065, 0.9963], ["Ga", 0.1675, 0.3431, 0.0011], ["Ga", 0.3233, 0.6506, 0.0016], ["Ga", 0.3272, 0.1663, 0.0013], ["Ga", 0.5063, 0.5015, 0.0076], ["Ga", 0.6651, 0.8288, 0.9978], ["Ga", 0.5013, 0.9982, 0.0], ["Ga", 0.6605, 0.3288, 0.9985], ["Ga", 0.8292, 0.6607, 0.9991], ["Ga", 0.8312, 0.168, 0.9991], ["N", 0.165, 0.6676, 0.0128], ["N", 0.3363, 0.003, 0.0136], ["N", 0.1578, 0.1698, 0.0136], ["N", 0.3389, 0.4977, 0.0165], ["N", 0.4936, 0.8219, 0.0123], ["N", 0.4966, 0.3306, 0.0145], ["N", 0.6698, 0.6688, 0.0153], ["N", 0.8256, 0.9977, 0.013], ["N", 0.6663, 0.1676, 0.0137], ["N", 0.8278, 0.4949, 0.0132], ["N", 0.001, 0.8365, 0.0096], ["N", 0.9981, 0.3353, 0.0139], ["Ga", 0.166, 0.6674, 0.0543], ["Ga", 0.3339, 0.9998, 0.0545], ["Ga", 0.164, 0.1667, 0.0544], ["Ga", 0.333, 0.4996, 0.0568], ["Ga", 0.5, 0.8317, 0.0539], ["Ga", 0.4999, 0.3313, 0.0556], ["Ga", 0.6689, 0.6693, 0.0558], ["Ga", 0.8325, 0.0, 0.0538], ["Ga", 0.6674, 0.1672, 0.0543], ["Ga", 0.8323, 0.4988, 0.0542], ["Ga", 0.0006, 0.8348, 0.0527], ["Ga", 0.9989, 0.3331, 0.0546], ["N", 0.0, 0.5, 0.0684], ["N", 0.1667, 0.8333, 0.0684], ["N", 0.0, 0.0, 0.0684], ["N", 0.1667, 0.3333, 0.0684], ["N", 0.3333, 0.6667, 0.0684], ["N", 0.3333, 0.1667, 0.0684], ["N", 0.5, 0.5, 0.0684], ["N", 0.6667, 0.8333, 0.0684], ["N", 0.5, 0.0, 0.0684], ["N", 0.6667, 0.3333, 0.0684], ["N", 0.8333, 0.6667, 0.0684], ["N", 0.8333, 0.1667, 0.0684], ["Ga", 0.0, 0.5, 0.1097], ["Ga", 0.1667, 0.8333, 0.1097], ["Ga", 0.0, 0.0, 0.1097], ["Ga", 0.1667, 0.3333, 0.1097], ["Ga", 0.3333, 0.6667, 0.1097], ["Ga", 0.3333, 0.1667, 0.1097], ["Ga", 0.5, 0.5, 0.1097], ["Ga", 0.6667, 0.8333, 0.1097], ["Ga", 0.5, 0.0, 0.1097], ["Ga", 0.6667, 0.3333, 0.1097], ["Ga", 0.8333, 0.6667, 0.1097], ["Ga", 0.8333, 0.1667, 0.1097], ["N", 0.1667, 0.6667, 0.1232], ["N", 0.3333, 1.0, 0.1232], ["N", 0.1667, 0.1667, 0.1232], ["N", 0.3333, 0.5, 0.1232], ["N", 0.5, 0.8333, 0.1232], ["N", 0.5, 0.3333, 0.1232], ["N", 0.6667, 0.6667, 0.1232], ["N", 0.8333, 1.0, 0.1232], ["N", 0.6667, 0.1667, 0.1232], ["N", 0.8333, 0.5, 0.1232], ["N", 0.0, 0.8333, 0.1232], ["N", 1.0, 0.3333, 0.1232], ["Ga", 0.1667, 0.6667, 0.1645], ["Ga", 0.3333, 1.0, 0.1645], ["Ga", 0.1667, 0.1667, 0.1645], ["Ga", 0.3333, 0.5, 0.1645], ["Ga", 0.5, 0.8333, 0.1645], ["Ga", 0.5, 0.3333, 0.1645], ["Ga", 0.6667, 0.6667, 0.1645], ["Ga", 0.8333, 1.0, 0.1645], ["Ga", 0.6667, 0.1667, 0.1645], ["Ga", 0.8333, 0.5, 0.1645], ["Ga", 0.0, 0.8333, 0.1645], ["Ga", 1.0, 0.3333, 0.1645], ["N", 0.0, 0.5, 0.178], ["N", 0.1667, 0.8333, 0.178], ["N", 0.0, 0.0, 0.178], ["N", 0.1667, 0.3333, 0.178], ["N", 0.3333, 0.6667, 0.178], ["N", 0.3333, 0.1667, 0.178], ["N", 0.5, 0.5, 0.178], ["N", 0.6667, 0.8333, 0.178], ["N", 0.5, 0.0, 0.178], ["N", 0.6667, 0.3333, 0.178], ["N", 0.8333, 0.6667, 0.178], ["N", 0.8333, 0.1667, 0.178], ["Ga", 0.0, 0.5, 0.2194], ["Ga", 0.1667, 0.8333, 0.2194], ["Ga", 0.0, 0.0, 0.2194], ["Ga", 0.1667, 0.3333, 0.2194], ["Ga", 0.3333, 0.6667, 0.2194], ["Ga", 0.3333, 0.1667, 0.2194], ["Ga", 0.5, 0.5, 0.2194], ["Ga", 0.6667, 0.8333, 0.2194], ["Ga", 0.5, 0.0, 0.2194], ["Ga", 0.6667, 0.3333, 0.2194], ["Ga", 0.8333, 0.6667, 0.2194], ["Ga", 0.8333, 0.1667, 0.2194], ["N", 0.1667, 0.6667, 0.2329], ["N", 0.3333, 1.0, 0.2329], ["N", 0.1667, 0.1667, 0.2329], ["N", 0.3333, 0.5, 0.2329], ["N", 0.5, 0.8333, 0.2329], ["N", 0.5, 0.3333, 0.2329], ["N", 0.6667, 0.6667, 0.2329], ["N", 0.8333, 1.0, 0.2329], ["N", 0.6667, 0.1667, 0.2329], ["N", 0.8333, 0.5, 0.2329], ["N", 0.0, 0.8333, 0.2329], ["N", 1.0, 0.3333, 0.2329], ["H", 0.3333, 1.0, 0.2544], ["H", 0.1667, 0.1667, 0.2544], ["H", 0.3333, 0.5, 0.2544], ["H", 0.5, 0.8333, 0.2544], ["H", 0.6667, 0.6667, 0.2544], ["H", 0.6667, 0.1667, 0.2544], ["H", 0.8333, 0.5, 0.2544], ["H", 0.0, 0.8333, 0.2544], ["H", 1.0, 0.3333, 0.2544], ["O", 0.1923, 0.0137, 0.6862], ["O", 0.5024, 0.844, 0.8387], ["O", 0.7189, 0.5368, 0.7117], ["O", 0.4859, 0.4547, 0.8748], ["Si", 0.2673, 0.8224, 0.9312], ["O", 0.9034, 0.5474, 0.6772], ["O", 0.4254, 0.9108, 0.9178], ["O", 0.0113, 0.4508, 0.7732], ["O", 0.7385, 0.2354, 0.8097], ["O", 0.9906, 0.2909, 0.8347], ["O", 0.5568, 0.9858, 0.9652], ["Si", 0.2523, 0.1691, 0.6994], ["Si", 0.0699, 0.7522, 0.821], ["O", 0.5203, 0.4318, 0.7955], ["Si", 0.5371, 0.1094, 0.6797], ["O", 0.3769, 0.6996, 0.731], ["Be", 0.7214, 0.2785, 0.7777], ["Si", 0.4315, 0.6809, 0.7002], ["O", 0.0026, 0.8532, 0.8238], ["Si", 0.573, 0.2602, 0.93], ["O", 0.5459, 0.706, 0.7703], ["Si", 0.653, 0.635, 0.7043], ["O", 0.3298, 0.0137, 0.7588], ["O", 0.7751, 0.4498, 0.7749], ["Si", 0.1187, 0.2956, 0.9097], ["O", 0.1592, 0.3529, 0.6287], ["O", 0.2748, 0.3348, 0.8313], ["O", 0.0207, 0.7927, 0.6488], ["O", 0.7708, 0.5793, 0.8749], ["O", 0.015, 0.2378, 0.6751], ["O", 0.8748, 0.121, 0.722], ["O", 0.1908, 0.7787, 0.6805], ["O", 0.7793, 0.9739, 0.658], ["O", 0.7797, 0.8745, 0.8474], ["O", 0.9535, 0.0251, 0.9592], ["O", 0.219, 0.4815, 0.9708], ["O", 0.8182, 0.9423, 0.7639], ["Si", 0.6268, 0.514, 0.894], ["Si", 0.8362, 0.5249, 0.8517], ["O", 0.1433, 0.8058, 0.9093], ["O", 0.0404, 0.0869, 0.8435], ["Si", 0.0945, 0.8501, 0.6799], ["O", 0.4829, 0.008, 0.8017], ["O", 0.9557, 0.5807, 0.7348], ["Be", 0.386, 0.3179, 0.8104], ["O", 0.3772, 0.2131, 0.7223], ["O", 0.242, 0.8277, 0.8244], ["O", 0.0133, 0.5563, 0.6284], ["O", 0.4822, 0.5643, 0.7035], ["Si", 0.9468, 0.9185, 0.8486], ["Si", 0.2674, 0.163, 0.9329], ["O", 0.4098, 0.1823, 0.92], ["O", 0.7607, 0.6, 0.9637], ["O", 0.2649, 0.4887, 0.767], ["O", 0.9696, 0.1571, 0.9121], ["Si", 0.7475, 0.7082, 0.9427], ["Si", 0.3844, 0.6561, 0.7641], ["Si", 0.888, 0.6084, 0.7072], ["Si", 0.1094, 0.2522, 0.8439], ["Si", 0.4464, 0.1338, 0.7377], ["Be", 0.3427, 0.3893, 0.8639], ["Si", 0.8234, 0.2485, 0.8395], ["O", 0.6989, 0.1568, 0.6728], ["O", 0.7056, 0.9746, 0.8055], ["O", 0.2375, 0.875, 0.9607], ["Be", 0.6724, 0.0807, 0.7951], ["O", 0.3081, 0.2776, 0.6734], ["O", 0.7537, 0.6747, 0.7793], ["O", 0.4882, 0.4245, 0.6328], ["O", 0.3328, 0.1466, 0.6283], ["Si", 0.736, 0.0858, 0.6475], ["O", 0.8792, 0.2022, 0.6301], ["O", 0.3503, 0.738, 0.7885], ["O", 0.0253, 0.6835, 0.789], ["O", 0.5956, 0.7568, 0.6304], ["O", 0.1763, 0.3207, 0.8756], ["Si", 0.0244, 0.2296, 0.7086], ["Si", 0.4149, 0.0968, 0.7876], ["Si", 0.3161, 0.7938, 0.6606], ["O", 0.7408, 0.1449, 0.7646], ["O", 0.641, 0.6322, 0.916], ["Si", 0.6812, 0.9408, 0.8382], ["O", 0.9856, 0.8723, 0.8773], ["Si", 0.0346, 0.2156, 0.6424], ["O", 0.9043, 0.799, 0.9287], ["O", 0.0011, 0.6308, 0.8447], ["O", 0.5712, 0.8181, 0.6878], ["O", 0.4352, 0.9561, 0.6667], ["Si", 0.4146, 0.2777, 0.6494], ["O", 0.5155, 0.2342, 0.6676], ["O", 0.718, 0.7096, 0.6741], ["O", 0.8602, 0.1964, 0.961], ["O", 0.6438, 0.3987, 0.9111], ["O", 0.0855, 0.3807, 0.7244], ["O", 0.5883, 0.287, 0.9632], ["Si", 0.0999, 0.3864, 0.7588], ["O", 0.6169, 0.025, 0.6241], ["Si", 0.6636, 0.8101, 0.6614], ["O", 0.2485, 0.298, 0.9252], ["Si", 0.7099, 0.7747, 0.7619], ["O", 0.684, 0.7866, 0.9612], ["Si", 0.8586, 0.1015, 0.7562], ["O", 0.7133, 0.752, 0.7285], ["O", 0.0035, 0.5164, 0.9611], ["Si", 0.6855, 0.5199, 0.7938], ["O", 0.3541, 0.166, 0.8074], ["O", 0.266, 0.1535, 0.966], ["O", 0.3293, 0.6631, 0.6739], ["O", 0.1298, 0.1734, 0.7162], ["O", 0.0148, 0.2213, 0.769], ["Si", 0.1357, 0.5197, 0.9466], ["Si", 0.3927, 0.8445, 0.8153], ["O", 0.7933, 0.5902, 0.6284], ["Si", 0.0412, 0.8734, 0.9093], ["O", 0.7165, 0.9852, 0.9252], ["Si", 0.5822, 0.0065, 0.932], ["O", 0.1411, 0.0361, 0.9163], ["O", 0.6348, 0.1628, 0.92], ["O", 0.7388, 0.0937, 0.854], ["O", 0.5498, 0.2136, 0.7662], ["O", 0.5238, 0.0947, 0.7141], ["O", 0.9739, 0.7786, 0.7038], ["O", 0.2998, 0.7797, 0.6258], ["O", 0.7534, 0.5248, 0.8235], ["O", 0.1018, 0.4256, 0.9183], ["Si", 0.9296, 0.6166, 0.6457], ["O", 0.8209, 0.3722, 0.857], ["Si", 0.9478, 0.552, 0.7682], ["Si", 0.8702, 0.084, 0.9406], ["O", 0.2542, 0.6719, 0.9363], ["O", 0.0272, 0.0743, 0.6315]]}, "definitions": "The barrier for holes is the channel's valence edge less the insulator's, and that for electrons is the insulator's conduction edge less the channel's. By our own rule, the glass's valence edge passes over one filled level for every 20 anions, which in oxides usually puts it 0.2 to 0.7 eV under the highest, and with nitrogen can put it further. Its conduction edge passes over up to as many empty levels that are spread over fewer than ten atoms.", "notes_on_the_results": {"known_limit": "Against 12 measured cases on GaN and SiC, ten of this method's conduction edges were within about 0.8 eV, as often high as low. MgO's was about 3 eV too low, and that of an oxide of Al and Ti 1.5 eV too high. So a change in the barrier for electrons between insulators was no better than predicting none. "}, "run_times": ["r²SCAN and HSE06 on the channel's crystal (4 atoms): 11 s on 16 vCPUs (Intel Xeon).", "melt, quench and vibrations of the glass with PET-MAD, 6 runs (116 atoms): 2,391 to 2,605 s each on 4 vCPUs (AMD EPYC).", "r²SCAN relaxation of the glass in the DFT code, 6 runs (116 atoms): 122 to 390 s each on 16 vCPUs (AMD EPYC, Intel Xeon).", "levels of the glass in the DFT code, once with HSE06 and twice with dielectric-dependent PBE0, 6 runs (116 atoms): 245 to 318 s each on 16 vCPUs (AMD EPYC, Intel Xeon).", "melt and quench of the insulator on the channel with PET-MAD, 10 runs (299 atoms): 760 to 2,266 s each on 16 vCPUs (AMD EPYC, Intel Xeon).", "r²SCAN relaxation of the stack in the DFT code, 10 runs (389 atoms): 322 to 597 s each on 16 vCPUs (AMD EPYC, Intel Xeon)."]}